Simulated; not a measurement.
{"formula": "CoHPO3·H2O", "space_group": "Pca2_1", "property": "altermagnetism and spin splitting", "method": {"name": "r²SCAN+U+rVV10 (U = 2.3 eV on Co)", "program": "dft", "known_error": "Its classing of a given order agreed with a second analysis for all 137 antiferromagnets in our tests, and r²SCAN overstated the largest splitting by 40% in the one metal that we set against photoemission (Yang et al., arXiv:2405.12575)."}, "notes": ["These values belong to the calculated collinear order, which may well not be the real one, and another order would have others.", "The remaining notes are on the crystal's structure and ground state.", "In our tests on oxides, the gap in r²SCAN with a U missed measured ones by 0.5 eV on average, and was about as often too wide as too narrow.", "r²SCAN+U+rVV10 can choose the wrong magnetic order, or give one to a crystal that really has none."], "caution": "Some of these results are doubtful; see the notes after them.", "structure": {"cell": {"a": 8.97, "b": 7.781, "c": 10.087}, "sites": [["Co", "4a", 0.0944, 0.1257, 0], ["Co", "4a", 0.0925, 0.1315, 0.3557], ["H", "4a", 0.0139, 0.7323, 0.1783], ["H", "4a", 0.044, 0.5827, 0.5163], ["H", "4a", 0.0641, 0.4011, 0.2109], ["H", "4a", 0.1307, 0.4686, 0.0059], ["H", "4a", 0.1368, 0.4576, 0.3493], ["H", "4a", 0.2207, 0.742, 0.7594], ["P", "4a", 0.0918, 0.1359, 0.6772], ["P", "4a", 0.2471, 0.7664, 0.8953], ["O", "4a", 0.0068, 0.9625, 0.6757], ["O", "4a", 0.0573, 0.387, 0.0457], ["O", "4a", 0.0596, 0.3857, 0.308], ["O", "4a", 0.1105, 0.8747, 0.4048], ["O", "4a", 0.1126, 0.8646, 0.9511], ["O", "4a", 0.1858, 0.1568, 0.8031], ["O", "4a", 0.1861, 0.1644, 0.5524], ["O", "4a", 0.23, 0.5909, 0.4589]], "relaxed_in": "r²SCAN+U+rVV10 (U = 2.3 eV on Co)", "starting_structure": "a measured one from the Crystallography Open Database"}, "values": {"is_altermagnet": true, "largest_spin_moment_within_a_sphere_μB": 2.63, "wave_type": "d", "mean_splitting_in_the_top_1_eV_of_filled_states_eV": 0.011, "mean_splitting_in_the_bottom_1_eV_of_empty_states_eV": 0.0, "largest_splitting_in_those_filled_states_eV": 0.05, "is_clearly_below_other_sorts_of_order": false, "best_other_order_less_best_altermagnet_meV_per_magnetic_atom": 0.0}, "ground_state": {"method": "r²SCAN+U+rVV10", "program": "dft", "energy_above_hull_meV_per_atom": 11, "magnetic_order": "antiferromagnetic"}, "notes_on_the_results": {"notes": ["In the calculated order, spins are parallel out to 3.16 Å, and opposed in all of the Co1–Co2 pairs at 3.59 Å and in none of the Co1–Co1 pairs at 4.89 Å. An element's sites are numbered as they come in the structure. The real crystal's pattern can be another.", "It is an altermagnet, of d-wave type. No translation or inversion takes one spin's atoms to the other's, but a twofold screw rotation does. So the two spins' bands are split, with a sign that changes across two surfaces through Γ. Of the orders that were searched, the best that isn't an altermagnet lies within 0.5 meV per Co of it, which is too close to rank. That compares the best order of each sort on the structure and k-points of the search's rougher runs, and so leaves out what each gains by relaxing. The two oppose about the same shares of the near pairs of spins, so a list of orders by those shares may show them as one. An order that alternates from cell to cell is no altermagnet. For each of the 7 distinct ways to double the cell, the one that is most like this order was also run, with no atom moved from this order's own relaxed structure. The lowest of those, which alternates across the (010) planes, lies within 0.5 meV per Co of it, which is too close to rank. The energy that is given for the best other order counts the lowest of the doubled cells too.", "The splittings leave out spin–orbit coupling, and are between each band and the same band of the other spin at its k-point. A mean splitting is over a mesh of 251 k-points that is skewed to keep off the planes where symmetry allows no splitting. The largest splitting found in the top 1 eV of the filled states is 0.050 eV, between −0.53 and −0.48 eV from the valence top, at a point near k = (0.33, 0.44, 0.21). Bands are paired in order of energy, which understates a splitting where they cross. Here k is in the reciprocal axes of the conventional cell.", "The remaining notes are on the crystal's structure and ground state.", "The lowest calculated mixture of competing phases rests on the fitted energy of Co, with which that metal's compounds are usually off by 0.1 eV for each of its atoms, and seldom by over 0.3. Alloys and other metal-rich compounds of Co are left out in r²SCAN+U+rVV10, and one of them might lower the mixture."]}, "run_times": {"this_property": ["r²SCAN+U+rVV10 single point with band energies (72 atoms, 72 k-points, bands at 125 k-points, spin-polarised): 3.6 min on 16 vCPUs (Intel Xeon).", "r²SCAN+U+rVV10 single point, 8 runs (spin-polarised): from 47 s (72 atoms, 32 k-points) to 3.2 min (144 atoms, 16 k-points) on 16 vCPUs, summing to 19 min.", "Together these used 6.1 vCPU-hours."]}}